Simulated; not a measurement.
{"formula": "CuCo4AlSe8", "space_group": "F-43m", "property": "electric field gradients and quadrupole couplings", "method": {"name": "r²SCAN", "program": "dft", "known_error": "In our tests on 74 crystals, 83 quadrupole couplings of various elements lay typically 10% from the measured ones, and within 25% four times in five, though small ones can be far off."}, "notes": ["The gradients are for atoms at rest. Vzz is the tensor's principal value of largest size. A coupling is the size of eQVzz/h, for the isotope's tabulated quadrupole moment Q (Stone, IAEA, INDC(NDS)-0833, 2021). A site's number counts its element's sites in the structure's order.", "The remaining notes are on the crystal's structure and ground state.", "r²SCAN puts Cu's and Ag's filled d levels too high, so such a compound's gap is typically 0.6 to 1.1 eV too narrow, and can close."], "structure": {"cell": {"a": 10.072}, "sites": [["Cu", "4a", 0, 0, 0], ["Co", "16e", 0.6278, 0.6278, 0.6278], ["Al", "4c", 0.25, 0.25, 0.25], ["Se", "16e", 0.3876, 0.3876, 0.3876], ["Se", "16e", 0.8614, 0.8614, 0.8614]], "relaxed_in": "r²SCAN", "starting_structure": "a guess, made by putting other elements into a structure that a learned potential had relaxed, and scaling its cell"}, "values": {"sites": {"Cu": {"Vzz_1e21_V_per_m2": 0.0}, "Co": {"Vzz_1e21_V_per_m2": -2.82, "asymmetry": 0.0, "Vzz_axis": "along ⟨111⟩", "isotope": "59Co", "quadrupole_coupling_size_MHz": 28.7, "highest_NQR_line_MHz": 6.14}, "Al": {"Vzz_1e21_V_per_m2": 0.0}, "Se1": {"Vzz_1e21_V_per_m2": 7.6, "asymmetry": 0.0}, "Se2": {"Vzz_1e21_V_per_m2": 1.22, "asymmetry": 0.0}}}, "ground_state": {"method": "r²SCAN", "program": "dft", "energy_above_hull_meV_per_atom": 16, "magnetic_order": "none"}, "notes_on_the_results": {"notes": ["Among the atoms of Co, Vzz lies along 4 different directions.", "By Löwdin's projections, Co's d orbitals hold 7.81 electrons, and dxy + dx²−y² − (dxz + dyz)/2 − dz² is −0.05, with z along the axis of Vzz. These counts move charge from anions to cations, so they compare only between sites with like neighbours, and to about 0.03 electron. A positive imbalance makes Vzz more positive, but uneven p orbitals, which aren't counted, often outweigh it."]}, "run_times": {"this_property": ["r²SCAN single point with electric field gradients (14 atoms, 6×6×6 k-mesh): 24 s on 4 vCPUs (AMD EPYC).", "r²SCAN single point (14 atoms, 6×6×6 k-mesh): 27 s on 4 vCPUs (AMD EPYC).", "Together these used 3.4 vCPU-minutes."]}}